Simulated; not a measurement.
{"formula": "Sr2TbAlSe5", "space_group": "Cmc2_1", "property": "point defect", "of": {"defect": "Er on Tb's site"}, "method": {"name": "HSE06 supercell at one k-point, with the atoms held where r²SCAN+rVV10 left them after a search in PBEsol, and corrected for its size, with the 4f electrons of Er held in the core, as many as Er³⁺ has", "program": "VASP 6.6.1, with our DFT code for the band gap and the permittivities, and pydefect 0.10.1 for the correction", "known_error": "This sort of defect wasn't checked systematically, but donors' levels deeper than 0.1 eV were 0.3 eV from measured ones on average, and anion vacancies' 0.5 eV; any level at which the 4f shell of Er gains or loses an electron is missing, and so is any charge that needs one; it binds localised holes less deeply than our study in r²SCAN, by up to 2 eV in the widest gaps."}, "notes": ["Charges from +2 to −2 were calculated, in a supercell of 54 atoms whose images lie 11.0 Å apart. There, at one mean-value k-point, away from Γ, VASP relaxed 16 defect structures with PBEsol, and then, with r²SCAN+rVV10, the best at each charge that the defect held. A relaxation stops, often at its first step in the second functional, once it is predicted to gain under 4 meV more in the first or 8 meV in the second, and that gain is counted. One that runs out of steps may have up to 50 meV left. The size correction (after Kumagai and Oba) uses a static permittivity of 12.5 to 13.1 by axis.", "The 4f electrons of Er are held in the core, so any band edge, level or trapping that they would bring is left out.", "An electron that might trap itself beside it wasn't sought. Only the nearest neighbours are listed, so longer bonds may be left out.", "The remaining notes are on the crystal's structure and ground state.", "Tb is calculated as trivalent, with its 4f electrons held in the core, so their moment and levels are left out. Its PAW file is pslibrary's, regenerated with an added f projector that was set by agreement with VASP.", "The gap in r²SCAN+rVV10 is usually too narrow, but the 4f levels that are left out, above all Pr's and Tb's, can really lie inside a wide gap, and make the real one narrower still."], "caution": "Some of these results are doubtful; see the notes after them.", "values": {"host_band_gap_eV": 2.46, "stable_charges": [0], "transition_levels": []}, "structure": {"cell": {"a": 4.088, "b": 18.367, "c": 12.823}, "sites": [["Sr", "4a", 0, 0.1168, 0], ["Sr", "4a", 0, 0.1248, 0.3561], ["Tb", "4a", 0, 0.2064, 0.655], ["Al", "4a", 0, 0.4425, 0.2549], ["Se", "4a", 0, 0.0423, 0.6505], ["Se", "4a", 0, 0.2941, 0.0053], ["Se", "4a", 0, 0.3166, 0.3137], ["Se", "4a", 0, 0.356, 0.6761], ["Se", "4a", 0, 0.4975, 0.9148]], "relaxed_in": "r²SCAN+rVV10", "starting_structure": "a calculated one from the Alexandria database"}, "ground_state": {"method": "r²SCAN+rVV10", "program": "our DFT code", "energy_above_hull_meV_per_atom": 8, "magnetic_order_without_4f_moments": "none"}, "notes_on_the_results": {"notes": ["VASP then ran HSE06 on two of the defect's structures and on the perfect cell, with the atoms held. Those are the states that were stable in r²SCAN or might become so, and the hybrid hasn't tested any other charge. The valence-band top is the perfect cell's highest level, moved by r²SCAN's step from its k-point to the true top, and the gap of 2.5 eV is HSE06's by our DFT code. The 4f electrons of Tb are held in the core, so any band edge, level or trapping that they would bring is left out.", "The defect is neutral at every Fermi level, with no level found in the gap. No positive state was found to be stable in the gap (though the crossing (+1/0) lies only 0.33 eV inside the valence band). No negative state was found to be stable in the gap.", "Counting from the valence-band top, the study from r²SCAN+rVV10's energies, in the same gap, has (+1/0) at 0.00 eV. That study's energy at a charge of +1 isn't plain r²SCAN's, whose self-interaction tends to spread a carrier. The trapped hole's energy is taken from its orbital, as calculated in the same structure without that carrier.", "At a charge of 0, it has 6 Se at 2.73 to 2.98 Å, where Tb had 6 Se at 2.76 to 3.01 Å.", "HSE06 often makes so wide a gap too narrow, by a few tenths of an eV or, in the widest, by over 2 eV, so levels may lie further from one edge or both than is given, and one just inside the true gap may be missed."]}, "run_times": {"this_property": ["Our DFT code, r²SCAN single point, 2 runs (18 atoms): 32 s (20 k-points) and 84 s (80 k-points) on 4 vCPUs (Intel Xeon).", "Our DFT code, r²SCAN single point with band energies (18 atoms, 20 k-points, bands at 48 k-points): 29 s on 16 vCPUs (Intel Xeon).", "Our DFT code, r²SCAN single point with band energies, 2 runs (18 atoms): 26 s (20 k-points, bands at 9 k-points) and 61 s (81 k-points, bands at 4 k-points) on 4 vCPUs (Intel Xeon).", "Our DFT code, HSE06 single point (18 atoms, 20 k-points): 3.3 min on 16 vCPUs (Intel Xeon).", "Our DFT code, r²SCAN DFPT Γ-point phonons, permittivity and Born charges with their ground state (18 atoms, 40 k-points, 384-point k-mesh for the field's response in a reduced basis): 40 min on 16 vCPUs (Intel Xeon).", "pydefect, finite-size charge corrections, 22 runs: 2 to 6 s each on 4 vCPUs (AMD EPYC), summing to 63 s.", "Its runs, timed or not, include those on the perfect crystal, and the semilocal search for the defect's structures."]}}